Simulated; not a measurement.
{"formula": "Pd6ZnAl5", "space_group": "Immm", "property": "optical response and colour of a metal", "method": {"name": "r²SCAN", "program": "dft", "known_error": "In our tests on 21 metals, its reflectance near 633 nm missed the measured one by 4 percentage points in the median, but by 19 to 28 in copper, TiN and AuAl₂, and in an earlier test by 38 in VN."}, "notes": ["The spectrum is that of independent particles, without local fields or spin–orbit coupling. The free electrons' damping isn't calculated, but taken as 0.1 eV. The transitions between bands are smeared by 0.1 eV, and their lifetimes, which would smooth peaks and dips, are left out.", "A reflectance is a flat surface's at normal incidence, and the colour is that of its mirror reflection in daylight. They and ε are means over polarisations. The film is free-standing and has that mean ε, and the sunlight is AM1.5G. The sphere is far smaller than the wavelength, and a value for a range is a mean over photon energy. The dip is the lowest clear local minimum from 390 to 750 nm, and its place is only rough.", "The lowest plasmon is taken as the first energy at which ε₁ rises through zero with an ε₂ under 2, or under 5 if that zero is sharp. The strongest peak of energy loss can lie far higher. Over 8 eV ε₁ often grazes zero, so the plasmon can be many eV wide, and another zero could have counted. Its energy hasn't been tested against measurement."], "values": {"unscreened_plasma_energy_of_free_electrons_eV": 7.82, "least_unscreened_plasma_energy_over_polarisations_eV": 7.64, "polarisation_of_plasmon_and_onset": "none, as they are those of the mean ε", "lowest_plasmon_eV": 18.25, "interband_onset_eV": null, "reflectance_percent": {"450 nm": 16, "550 nm": 62, "633 nm": 89, "650 nm": 91}, "permittivity_at_633_nm": {"ε1": -8.7, "ε2": 1.7}, "dip_in_reflectance": {"wavelength_nm": 450, "reflectance_percent": 16}, "interband_ε2": {"0.5 eV": 14, "0.75 eV": 3.8, "1 eV": 1.7, "1.25 eV": 0.99, "1.5 eV": 0.68, "2 eV": 1.1, "3 eV": 5.0, "5 eV": 5.1}, "plasmonic_quality_−ε1/ε2_at_633_nm": 5.0, "colour_CIELAB": {"L*": 84, "a*": 8, "b*": 53, "C*": 54}, "sunlight_absorbed_by_an_opaque_piece_percent": 23, "daylight_through_a_10_nm_film_percent": 71, "width_of_hyperbolic_range_eV": 0.0, "absorption_of_a_small_sphere_in_water_um2_per_um3": {"400 to 700 nm": 38, "700 to 1350 nm": 0.9}, "mean_interband_ε2_from_800_to_2500_nm": 2.9}, "structure": {"cell": {"a": 4.306, "b": 6.103, "c": 12.924}, "sites": [["Pd", "4g", 0, 0.2546, 0], ["Pd", "8l", 0, 0.2476, 0.3312], ["Zn", "2b", 0, 0.5, 0.5], ["Al", "2c", 0.5, 0.5, 0], ["Al", "4i", 0, 0, 0.1652], ["Al", "4j", 0.5, 0, 0.3334]], "relaxed_in": "r²SCAN", "starting_structure": "a calculated one from the Alexandria database"}, "ground_state": {"method": "r²SCAN", "program": "dft", "energy_above_hull_meV_per_atom": 25, "magnetic_order": "none"}, "notes_on_the_results": {"notes": ["The free electrons' plasma energy is 7.82 eV (7.9 along a, 7.9 along b and 7.6 along c). The mean ε₁ first rises through zero at 2.60 eV, but with an ε₂ of 2.9 that is too damped to count as a plasmon. With such a loss a zero counts only if its width is under a fifth of its energy, and this one's width is 0.52 eV. The lowest zero that is sharp, or has little loss, is the plasmon at 18.25 eV. By axis, the lowest plasmons are: none under 8 eV (a zero at 2.59 eV is too damped) along a, 2.61 eV along b and none under 8 eV (a zero at 2.60 eV is too damped) along c.", "Up to 8 eV, the mean ε₂ of the transitions between bands has local peaks of 9.5 at 3.7 eV and 6.6 at 5.5 eV. It is already over 1 at 0.3 eV, the lowest energy that is looked at, so no onset is given. But it falls under 1 higher up. Counting only energies below 5 eV, it stays there longest from 1.25 eV, and that stretch ends at 1.98 eV. A clear window, in which it stays under 1 just above the plasmon, is looked for only where the plasmon lies under 5 eV.", "Between 0.5 and 5 eV, a small sphere of it in water absorbs with its most prominent peak at 2.25 eV, where its cross-section for each volume is 94 μm² per μm³ and ε is −3.7 + 2.6i. The sphere's plasmon needs ε₁ near −3.5 and a small ε₂.", "From 4.11 eV to 4.16 eV, ε₁ is negative for one polarisation and positive for another. But to count as hyperbolic it has to be larger in size than ε₂ in both, and no such range is 0.05 eV wide. Within that stretch it comes nearest at 4.13 eV, where ε is 0.10 + 8.7i along a, −0.08 + 8.8i along b and −0.01 + 8.8i along c."]}, "run_times": {"this_property": ["r²SCAN single point with independent-particle optics (12 atoms, 360 k-points, 180-point k-mesh for the optics, 153 bands, k·p interpolation between the k-points): 2.1 min on 4 vCPUs (AMD EPYC)."]}}